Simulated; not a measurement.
{"formula": "ThV4O12", "space_group": "I4_1/acd", "property": "band gap", "method": {"name": "HSE06, without phonons or spin–orbit coupling, but for the values that name the coupling", "program": "dft"}, "notes": ["HSE06's band edges were sought on its k-mesh, at points where the ground state's bands lie at or near their edges, and where its own levels pointed to a narrower gap. So a place that symmetry doesn't fix is usually taken from those bands, and is only rough.", "The change that spin–orbit coupling makes to the gap is from HSE06 made self-consistent with it.", "Coordinates of k are in the reciprocal axes of the conventional cell."], "structure": {"origin_choice": 2, "cell": {"a": 8.612, "c": 29.056}, "sites": [["Th", "8b", 0, 0.25, 0.125], ["V", "32g", 0.1413, 0.108, 0.45], ["O", "16d", 0, 0.25, 0.2865], ["O", "16e", 0.3153, 0, 0.25], ["O", "32g", 0.0596, 0.0543, 0.0692], ["O", "32g", 0.0708, 0.0062, 0.6601]], "relaxed_in": "r²SCAN", "starting_structure": "a calculated one from the Materials Project"}, "values": {"band_gap_eV": 4.25, "gap_type": "direct", "valence_top_at": "near k = (0.33, 0, 1)", "conduction_bottom_at": "near k = (0.33, 0, 1)", "least_direct_gap_eV": 4.25, "band_gap_with_spin_orbit_eV": 4.25, "gap_type_with_spin_orbit": "indirect, but nearly direct", "least_direct_gap_with_spin_orbit_eV": 4.26}, "ground_state": {"method": "r²SCAN", "program": "dft", "energy_above_hull_meV_per_atom": 0, "band_gap_eV": 3.12, "band_gap_with_spin_orbit_eV": 3.11, "magnetic_order": "none"}, "notes_on_the_results": {"notes": ["The valence bands are as high at a point near k = (0.5, 0, 0.51), to within 0.01 eV.", "The remaining notes are on the crystal's structure and ground state.", "The crystal's relaxation began in space group I4_1/a with 68 atoms in the primitive cell, and ended within 0.03 Å of the higher symmetry of space group I4_1/acd."], "on_the_method": {"known_error": "In our tests on 35 oxides of early transition metals to which it gave over 4 eV, HSE06's gap was always wider than the measured one, mostly an edge of absorption, by 1.0 eV on average."}}, "run_times": {"this_property": ["HSE06 single point with band energies, 2 runs (68 atoms, 9 k-points): 34 s (bands at 1 k-point) and 65 s (bands at 4 k-points) on 32 vCPUs (Intel Xeon).", "HSE06+SOC single point with band energies (68 atoms, 9 k-points, bands at 1 k-point): 5.1 min on 32 vCPUs (AMD EPYC).", "Together these used 3.6 vCPU-hours."]}}